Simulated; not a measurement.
{"material": "amorphous SiO₂/largely crystalline HfO₂ with an oxide layer of 50% W and 50% Zr", "family": "dipole layers between amorphous silica and largely crystalline hafnia", "design": {"dopant": "W", "codopant": "Zr", "share": 50}, "added_cations_1e14_per_cm2": {"W": 3.63, "Zr": 3.63}, "method": "Learned potentials made this structure. NEP89 quenched the two films, and PET-MAD relaxed them, and then, with every mass set to 25 u, melted the middle of the stack at 5000 K, held it at 3200 K for 4.5 ps, cooled it to 1400 K in 9 ps and then to 100 K, and relaxed it. r²SCAN at 500 eV (PAW, Γ point, dipole correction) then relaxed it for up to 12 steps, towards 0.12 eV/Å. Atoms tagged 0 stayed where the potentials put them, and those tagged 2 moved as one body. The undoped stacks' and crystalline oxides' values were calculated beforehand in the DFT code, with the same PAW files. A threshold shift is the vacuum step of a blank, which is the same stack with a layer of HfO₂, less this stack's.", "check_against_measurements": "This method missed its check: for six elements, differences between mean shifts were 0.32 V off, where 0.25 was allowed and predicting no change gives 0.44. That supports a large change's direction, and not its size. The other quantities are unchecked. No measured shift was compared for W. No measured shift was compared for Zr.", "limits": "There is no silicon channel, gate metal or fixed charge, and the layer was put at the interface by hand. The potentials have no explicit long-range electrostatics. PET-MAD's energies favour large dipoles more than r²SCAN's do, so it probably exaggerates differences between layers. The slab's free faces can set its gap. The melt's height is fixed by an assumed volume for each oxide, which the added thickness mostly repeats.", "note": "This is one small glass. Its step scatters from glass to glass by 0.6 to 1.2 V, depending on the layer, so only the mean of many is a prediction. A state's shares are as the DFT code divides it among the atoms, and another division would give other shares.", "zero_of_the_shifts": "The blank only adds HfO₂ to HfO₂, which should shift nothing, yet its vacuum step lies 0.26 ± 0.05 V from that of the stack with no layer, for an unknown cause. So the zero of these shifts is unsure by about that much, and those from the blank were mostly more negative than the measured ones. This layer's mean shift is negative from the blank and positive from the stack with no layer, so the calculation doesn't show which way it moves a threshold.", "threshold_shift_of_all_cells_V": {"mean": -0.053, "standard_error": 0.065, "cells": 128, "mean_from_the_stack_with_no_layer": 0.211}, "r2SCAN": {"vacuum_step_hafnia_less_silica_eV": -0.163, "slab_gap_eV": 2.432, "highest_filled_state_shares": {"O": 0.95, "Si": 0.0, "Hf": 0.04, "Zr": 0.0, "W": 0.0}, "lowest_empty_state_shares": {"O": 0.4, "Si": 0.01, "Hf": 0.02, "Zr": 0.04, "W": 0.53}, "threshold_shift_V": -1.533, "largest_force_left_eV_per_angstrom": 0.077, "dopants": {"W": {"effective_coordination_number": 4.38, "oxygen_bond_angstrom": 1.825, "share_of_its_oxygens_on_Si": 0.06, "share_of_its_oxygens_on_Hf": 0.5}, "Zr": {"effective_coordination_number": 4.76, "oxygen_bond_angstrom": 2.038, "share_of_its_oxygens_on_Si": 0.21, "share_of_its_oxygens_on_Hf": 0.42}}, "Si_O_Si_bridges": 45, "oxygens_on_one_Si": 6, "O_O_bonds": 0}, "structure_from_the_learned_potentials": {"cell_angstrom": [10.5, 10.5, 30.0], "elements": "O O O O O Si Si O O O O O O O Si O O Si O O O Si Si Si Si O O Si O O O Si O Si O O O O O O O Si O O O Si O Si O O Si Si O O Si O Si O O Si Si O O O Si O Si O O Si O Si O O O O Hf Hf O Hf Hf O O O O O O O O Hf O O Hf Hf O Hf O Hf Hf O O O Hf O Hf Hf O Hf O Hf O O O O Hf O Hf Hf O Hf O Hf O Hf O O O O O O O O O O O O O O O Hf Hf Hf O O O O O O O O Zr O W Zr O O O O Zr O Zr O O O O O W O W O O W", "tags": "0001000011000001111000010111010011111001001001101011111011010011100111102112122122111112222121222111112112221121221212221112111222121122212121121111111111111111111111111111", "positions_angstrom": [[8.595, 2.858, 5.213], [7.49, 2.323, 7.523], [4.572, 2.184, 7.807], [4.466, 6.321, 11.93], [8.938, 7.068, 8.464], [7.246, 3.088, 6.114], [4.482, 1.883, 6.218], [7.182, 4.684, 6.396], [9.729, 10.457, 14.308], [4.367, 0.085, 9.695], [0.291, 10.341, 7.877], [3.583, 8.041, 5.761], [9.866, 8.601, 6.171], [5.073, 6.066, 6.325], [10.054, 2.414, 5.815], [9.955, 4.693, 11.622], [1.971, 5.39, 12.095], [4.574, 1.693, 9.347], [3.286, 2.427, 10.05], [5.875, 2.416, 5.534], [7.478, 7.368, 6.363], [3.532, 6.531, 6.365], [8.811, 2.454, 8.445], [4.975, 7.34, 13.086], [6.568, 6.095, 6.9], [8.852, 3.755, 9.365], [0.81, 2.06, 11.566], [4.191, 2.293, 12.988], [2.935, 6.519, 7.886], [3.444, 4.994, 9.952], [10.207, 0.818, 5.477], [3.209, 9.513, 6.349], [3.972, 3.772, 12.367], [0.78, 8.732, 11.02], [0.737, 9.598, 12.402], [1.853, 0.367, 9.951], [8.989, 1.138, 9.376], [2.65, 5.409, 5.551], [6.499, 6.269, 8.521], [5.966, 2.113, 10.038], [4.184, 0.282, 5.973], [2.167, 3.931, 6.092], [0.979, 5.655, 9.628], [8.343, 9.506, 7.99], [10.048, 2.59, 7.425], [7.65, 6.81, 9.525], [3.03, 1.27, 12.358], [9.527, 10.202, 8.887], [7.821, 5.668, 10.679], [0.786, 3.398, 5.389], [3.501, 5.098, 11.568], [2.198, 1.614, 10.934], [10.07, 9.27, 10.089], [2.279, 8.525, 10.34], [0.64, 5.718, 11.218], [2.064, 4.099, 7.727], [2.956, 9.762, 9.468], [8.883, 5.15, 14.61], [1.741, 9.798, 5.753], [8.573, 4.231, 10.873], [8.673, 8.107, 7.195], [3.147, 9.31, 7.951], [0.256, 7.27, 11.6], [5.568, 8.674, 12.334], [7.012, 9.035, 11.634], [3.262, 2.797, 5.688], [2.335, 5.307, 8.797], [7.161, 8.185, 10.241], [7.19, 0.162, 11.391], [6.738, 1.732, 11.424], [10.115, 7.918, 19.04], [0.245, 10.005, 6.287], [4.037, 2.764, 24.72], [2.355, 7.52, 19.832], [6.781, 4.429, 16.308], [1.595, 2.763, 24.781], [9.262, 0.776, 20.58], [2.745, 4.512, 24.355], [9.245, 8.012, 22.766], [1.274, 9.386, 19.5], [0.156, 6.262, 23.256], [9.286, 9.767, 24.717], [5.161, 6.321, 21.093], [0.412, 0.771, 19.321], [3.051, 2.184, 20.046], [3.08, 9.969, 20.114], [1.053, 4.56, 19.378], [9.285, 2.766, 24.719], [6.844, 2.764, 24.774], [2.744, 1.012, 24.354], [6.525, 1.015, 22.956], [10.414, 6.388, 21.184], [7.991, 4.514, 24.348], [1.93, 6.117, 18.499], [1.595, 9.76, 24.78], [0.158, 2.764, 23.251], [9.247, 1.02, 22.763], [1.367, 2.551, 19.347], [4.576, 0.992, 20.511], [5.829, 0.649, 18.886], [9.631, 3.23, 16.619], [1.182, 9.336, 17.513], [2.744, 8.011, 24.357], [3.762, 7.582, 14.144], [9.57, 4.704, 20.465], [5.406, 6.264, 23.246], [6.52, 4.515, 22.957], [7.991, 8.013, 24.349], [7.859, 6.129, 20.646], [10.163, 8.244, 17.037], [3.997, 1.015, 22.769], [0.018, 9.62, 21.146], [6.844, 6.265, 24.772], [4.037, 9.767, 24.726], [8.922, 7.86, 20.712], [3.996, 8.018, 22.77], [4.194, 8.123, 20.638], [7.994, 1.015, 24.346], [1.273, 1.013, 22.965], [0.16, 9.762, 23.25], [10.441, 2.756, 20.961], [6.259, 4.621, 20.625], [6.275, 9.662, 16.582], [5.407, 2.764, 23.248], [9.067, 4.846, 18.515], [3.73, 0.026, 16.668], [6.067, 4.317, 18.657], [1.271, 4.515, 22.969], [1.597, 6.262, 24.787], [4.04, 6.264, 24.723], [5.321, 9.714, 21.215], [6.845, 9.765, 24.774], [8.71, 9.72, 17.499], [5.764, 6.698, 16.69], [9.242, 4.52, 22.764], [3.993, 4.518, 22.767], [9.286, 6.263, 24.728], [5.442, 2.779, 21.134], [1.273, 8.008, 22.968], [9.73, 8.627, 13.793], [5.406, 9.765, 23.251], [7.874, 3.401, 18.098], [7.272, 1.715, 16.664], [6.522, 8.015, 22.958], [1.259, 4.705, 15.035], [10.077, 2.677, 13.897], [6.235, 6.633, 13.843], [8.091, 9.68, 20.38], [8.716, 7.774, 15.468], [8.203, 8.533, 12.582], [0.646, 0.997, 13.369], [3.664, 5.121, 18.184], [7.233, 0.292, 17.693], [7.282, 6.31, 15.412], [2.01, 2.285, 17.354], [3.025, 7.316, 16.904], [4.033, 2.238, 14.579], [0.806, 7.903, 14.85], [2.267, 6.619, 15.23], [8.371, 1.521, 18.88], [4.741, 8.426, 17.063], [4.515, 2.815, 16.928], [0.661, 6.416, 17.0], [1.816, 1.097, 14.982], [7.899, 3.494, 20.324], [5.079, 8.224, 18.883], [10.117, 3.972, 15.103], [5.682, 1.813, 12.646], [4.932, 4.585, 16.936], [3.98, 5.069, 15.521], [7.834, 2.962, 11.619], [3.148, 1.582, 16.145]]}, "structure_after_r2SCAN": {"cell_angstrom": [10.5, 10.5, 30.0], "elements": "O O O O O Si Si O O O O O O O Si O O Si O O O Si Si Si Si O O Si O O O Si O Si O O O O O O O Si O O O Si O Si O O Si Si O O Si O Si O O Si Si O O O Si O Si O O Si O Si O O O O Hf Hf O Hf Hf O O O O O O O O Hf O O Hf Hf O Hf O Hf Hf O O O Hf O Hf Hf O Hf O Hf O O O O Hf O Hf Hf O Hf O Hf O Hf O O O O O O O O O O O O O O O Hf Hf Hf O O O O O O O O Zr O W Zr O O O O Zr O Zr O O O O O W O W O O W", "tags": "0001000011000001111000010111010011111001001001101011111011010011100111102112122122111112222121222111112112221121221212221112111222121122212121121111111111111111111111111111", "positions_angstrom": [[8.595, 2.858, 5.213], [7.49, 2.323, 7.523], [4.572, 2.184, 7.807], [4.467, 6.483, 11.864], [8.938, 7.068, 8.464], [7.246, 3.088, 6.114], [4.482, 1.883, 6.218], [7.182, 4.684, 6.396], [9.744, 10.852, 14.211], [4.412, 0.113, 9.683], [0.291, 10.341, 7.877], [3.583, 8.041, 5.761], [9.866, 8.601, 6.171], [5.073, 6.066, 6.325], [10.054, 2.414, 5.815], [9.979, 4.774, 11.585], [2.009, 5.402, 12.041], [4.639, 1.717, 9.348], [3.393, 2.49, 10.072], [5.875, 2.416, 5.534], [7.478, 7.368, 6.363], [3.532, 6.531, 6.365], [8.811, 2.454, 8.445], [4.974, 7.533, 13.002], [6.568, 6.095, 6.9], [8.857, 3.765, 9.354], [0.864, 2.188, 11.51], [4.273, 2.462, 12.972], [2.935, 6.519, 7.886], [3.475, 5.041, 9.921], [10.207, 0.818, 5.477], [3.209, 9.513, 6.349], [4.128, 3.92, 12.305], [0.81, 8.828, 11.066], [0.772, 9.768, 12.396], [1.915, 0.477, 9.922], [8.994, 1.141, 9.368], [2.65, 5.409, 5.551], [6.499, 6.269, 8.521], [6.047, 2.138, 10.005], [4.184, 0.282, 5.973], [2.167, 3.931, 6.092], [0.987, 5.697, 9.608], [8.343, 9.506, 7.99], [10.048, 2.59, 7.425], [7.654, 6.826, 9.526], [3.053, 1.458, 12.402], [9.527, 10.202, 8.887], [7.816, 5.683, 10.67], [0.786, 3.398, 5.389], [3.552, 5.213, 11.532], [2.261, 1.713, 10.92], [10.092, 9.307, 10.101], [2.304, 8.631, 10.37], [0.677, 5.791, 11.204], [2.064, 4.099, 7.727], [2.981, 9.826, 9.46], [9.019, 5.567, 14.48], [1.741, 9.798, 5.753], [8.606, 4.271, 10.861], [8.673, 8.107, 7.195], [3.147, 9.31, 7.951], [0.338, 7.343, 11.612], [5.61, 8.836, 12.239], [7.095, 9.112, 11.624], [3.262, 2.797, 5.688], [2.335, 5.307, 8.797], [7.238, 8.215, 10.255], [7.288, 0.229, 11.365], [6.797, 1.779, 11.41], [10.409, 8.519, 19.07], [0.245, 10.005, 6.287], [4.385, 3.389, 24.736], [2.67, 8.151, 19.863], [6.943, 4.932, 16.29], [1.944, 3.388, 24.797], [9.583, 1.384, 20.601], [3.093, 5.138, 24.371], [9.593, 8.638, 22.782], [1.578, 9.999, 19.496], [0.505, 6.887, 23.272], [9.634, 10.393, 24.733], [5.492, 6.948, 21.109], [0.723, 1.382, 19.332], [3.346, 2.794, 20.014], [3.403, 10.581, 20.082], [1.346, 5.17, 19.419], [9.633, 3.392, 24.735], [7.192, 3.39, 24.79], [3.092, 1.638, 24.37], [6.873, 1.64, 22.972], [10.742, 7.004, 21.188], [8.339, 5.139, 24.364], [2.232, 6.724, 18.573], [1.944, 10.386, 24.796], [0.506, 3.39, 23.267], [9.596, 1.646, 22.779], [1.651, 3.167, 19.358], [4.867, 1.617, 20.545], [6.122, 1.27, 18.914], [9.831, 3.809, 16.582], [1.392, 9.929, 17.508], [3.092, 8.636, 24.373], [3.73, 7.898, 13.964], [9.881, 5.315, 20.488], [5.754, 6.89, 23.262], [6.869, 5.14, 22.973], [8.34, 8.639, 24.365], [8.183, 6.734, 20.651], [10.388, 8.808, 17.08], [4.345, 1.64, 22.785], [0.359, 10.236, 21.157], [7.193, 6.89, 24.788], [4.386, 10.392, 24.742], [9.238, 8.465, 20.756], [4.344, 8.644, 22.786], [4.512, 8.746, 20.672], [8.342, 1.64, 24.362], [1.621, 1.639, 22.981], [0.508, 10.387, 23.266], [10.755, 3.362, 20.978], [6.551, 5.238, 20.638], [6.487, 10.293, 16.602], [5.755, 3.39, 23.264], [9.368, 5.406, 18.519], [3.902, 0.527, 16.79], [6.326, 4.883, 18.666], [1.619, 5.14, 22.985], [1.946, 6.887, 24.803], [4.388, 6.89, 24.739], [5.626, 10.338, 21.23], [7.193, 10.39, 24.79], [8.942, 10.274, 17.491], [6.004, 7.258, 16.66], [9.59, 5.146, 22.78], [4.342, 5.144, 22.783], [9.634, 6.889, 24.744], [5.753, 3.392, 21.147], [1.621, 8.634, 22.984], [9.776, 8.976, 13.851], [5.754, 10.391, 23.267], [8.15, 3.976, 18.14], [7.539, 2.309, 16.676], [6.87, 8.641, 22.974], [1.373, 5.3, 15.002], [10.403, 3.071, 13.9], [6.213, 6.861, 13.808], [8.422, 10.291, 20.422], [8.842, 8.188, 15.526], [8.26, 8.65, 12.631], [0.767, 1.285, 13.389], [3.928, 5.676, 18.257], [7.49, 0.89, 17.705], [7.398, 6.737, 15.334], [2.168, 2.847, 17.318], [3.304, 7.92, 16.922], [4.165, 2.569, 14.568], [0.913, 8.474, 14.945], [2.392, 7.172, 15.329], [8.67, 2.102, 18.89], [5.045, 8.974, 17.14], [4.671, 3.305, 16.92], [0.97, 6.987, 17.069], [1.945, 1.411, 15.033], [8.196, 4.103, 20.334], [5.462, 8.767, 18.938], [10.293, 4.451, 15.025], [5.71, 1.851, 12.605], [5.118, 5.052, 16.976], [4.123, 5.601, 15.62], [7.88, 3.01, 11.626], [3.262, 2.014, 16.158]]}, "run_times": ["melt and quench of 2 cells with the learned potential PET-MAD, 64 runs (172 atoms): 2,809 to 6,011 s each on 4 vCPUs (AMD EPYC, Intel Xeon).", "r²SCAN relaxation, 128 runs (172 atoms): 131 to 934 s each on 16 vCPUs (AMD EPYC, Intel Xeon).", "HSE06 single point, 4 runs (172 atoms): 763 to 1,164 s each on 16 vCPUs (Intel Xeon)."]}